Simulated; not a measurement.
{"material": "amorphous Ti₅₀Al₂₀Te₃₀ oxide", "family": "optical oxide films and glasses", "design": {"base": "Ti", "second": "Al", "second_percent": 20, "third": "Te", "third_percent": 30, "fourth": null, "fourth_percent": 0}, "nominal_atomic_percent": {"Al": 6.9, "O": 65.52, "Te": 10.34, "Ti": 17.24}, "method": "One cell of this glass, which learned potentials quenched from the melt and DFT then relaxed. One cell's values scatter about the glass's. Springs kept the hot anions from pairing. So fast a quench leaves more disorder than a real glass has, and the composition may really crystallise or unmix. VASP then calculated the cells in r²SCAN+rVV10 at one k-point, without spin. A learned potential proposes how the ions follow a strain or a field, and directions in which it slides are pinned. That can leave one cell's modulus a fifth too high. The moduli are Voigt's averages, an upper bound. Neighbours are counted within 1.32 times the cation's usual distance to its three nearest anions, and their means are over the cations. The mean bond length averages each kind of bond's median. The formation energy is from the elements' crystals and molecules, with no correction. The electrons' responses are plain r²SCAN's. The spectrum is of independent electrons on a finer mesh, with the empty bands raised by HSE06's shift. Tauc's line is fitted where α is 30,000 to 200,000 per cm, and no gap is given where it ends well below the cells' lowest transitions. The index is at 633 nm, from ε∞ in a finite field, with that spectrum's dispersion.", "check_against_measurements": {"summary": "Against measurements on dense films and bulk glasses of oxides and oxynitrides, this method's mean error, and its root-mean-square error in a change, were: density 1% low and 5% (45 cases); Young's modulus 18% low and 21% (29 cases); index 1% high and 3% (34 cases); dielectric constant κ 3% low and 37% (76 cases); Tauc gap 13% low and 23% (31 cases, and 1 with no value). Over amorphous materials of all sorts, they were 1% high and 2% for 50 bond lengths, and 1% high and 13% for 53 coordination numbers. No formation energy or thermal conductivity was compared.", "properties": {"density": {"bar": "met", "least_change_taken_as_resolved": "12%"}, "Young's modulus": {"bar": "missed, with an error in a change of 21% (23% among films), against a bar of 11% and 64% for predicting no change", "least_change_taken_as_resolved": "26%"}, "refractive index": {"bar": "missed, with an error in a change of 4.1% among films, against a bar of 3.5% and 19% for predicting no change", "least_change_taken_as_resolved": "7%"}, "dielectric constant κ": {"bar": "missed, with an error in a change of 37% (45% among films), against a bar of 15% and 90% for predicting no change", "least_change_taken_as_resolved": "57%"}, "Tauc gap": {"bar": "missed, with an error in a change of 23%, against a bar of 9% and 39% for predicting no change", "least_change_taken_as_resolved": "26%"}, "mean bond length": {"bar": "missed, with an error in a change of 2.7% among films, against a bar of 2% and 22% for predicting no change", "least_change_taken_as_resolved": "4%"}, "mean coordination number": {"bar": "missed, with an error in a change of 13% (15% among films), against a bar of 10% and 69% for predicting no change", "least_change_taken_as_resolved": "17%"}}}, "atoms_in_the_cell": {"Al": 6, "O": 65, "Te": 11, "Ti": 17}, "density_g_per_cm3": 4.324, "youngs_modulus_gpa": 76.106, "mean_coordination": 4.765, "mean_bond_length_angstrom": 1.908, "formation_energy_ev_per_atom": -2.551, "static_dielectric_constant": 17.581, "refractive_index": 2.15, "tauc_gap_ev": 3.902, "bulk_modulus_gpa": 55.112, "shear_modulus_gpa": 29.967, "electronic_dielectric_constant": 4.386, "hse06_gap_between_levels_at_gamma_ev": 3.991, "failures": [], "structure_from_the_learned_potential": {"cubic_cell_side_angstrom": 10.845, "positions_angstrom": {"Al": [[5.305, 0.406, 10.262], [4.178, 0.682, 2.185], [1.15, 0.849, 0.891], [0.108, 9.768, 9.9], [7.803, 2.306, 10.464], [8.527, 2.072, 4.403]], "O": [[3.415, 8.089, 0.048], [3.838, 10.749, 3.874], [2.505, 9.69, 8.453], [5.938, 5.86, 6.217], [2.49, 10.088, 5.707], [4.694, 1.527, 9.019], [0.939, 8.067, 9.795], [6.335, 10.635, 4.818], [8.599, 4.52, 6.51], [10.091, 2.819, 4.111], [7.347, 8.871, 0.663], [6.328, 3.125, 6.936], [10.718, 3.222, 7.595], [7.352, 5.823, 4.068], [2.715, 4.498, 2.88], [4.523, 1.017, 6.372], [2.767, 6.063, 6.21], [0.163, 4.312, 9.885], [4.052, 3.799, 0.604], [6.036, 4.73, 1.916], [6.65, 8.111, 5.755], [4.016, 1.1, 0.406], [1.4, 6.161, 0.912], [9.907, 6.154, 2.726], [8.327, 0.567, 3.501], [4.762, 5.008, 4.151], [0.789, 8.294, 6.449], [10.709, 0.737, 2.118], [2.378, 0.794, 2.231], [5.285, 10.236, 1.595], [1.403, 10.03, 0.334], [8.979, 1.636, 6.041], [4.31, 3.952, 8.96], [9.706, 6.598, 10.457], [8.002, 10.844, 8.231], [1.34, 6.299, 3.648], [2.396, 6.192, 9.137], [10.712, 8.274, 1.65], [4.849, 2.19, 2.786], [10.518, 9.807, 8.164], [8.619, 2.248, 1.213], [4.026, 7.376, 4.329], [6.253, 8.291, 3.292], [9.702, 6.815, 5.301], [6.503, 5.717, 8.718], [9.312, 9.312, 10.442], [1.652, 2.451, 0.244], [4.53, 7.654, 8.127], [6.767, 3.681, 10.351], [0.002, 0.804, 10.144], [3.558, 3.513, 6.449], [8.978, 9.634, 5.825], [8.753, 8.608, 3.271], [5.62, 9.654, 9.673], [1.149, 4.095, 5.55], [7.281, 3.266, 4.256], [0.387, 0.741, 6.688], [7.004, 0.776, 10.536], [2.392, 8.837, 2.592], [1.647, 1.661, 4.64], [7.638, 6.582, 1.378], [9.05, 2.566, 9.244], [2.14, 2.349, 8.687], [10.797, 6.029, 7.88], [7.463, 8.182, 8.467]], "Te": [[8.898, 0.43, 1.705], [0.87, 4.978, 2.328], [10.47, 7.793, 3.685], [1.775, 10.771, 3.883], [5.429, 4.969, 10.156], [4.593, 10.188, 5.601], [2.108, 4.543, 7.149], [7.858, 5.006, 2.425], [9.969, 7.594, 7.02], [9.309, 4.323, 8.351], [5.689, 8.407, 1.452]], "Ti": [[6.991, 4.321, 5.733], [7.57, 9.318, 4.63], [9.088, 7.77, 0.759], [4.735, 2.511, 7.427], [4.513, 3.86, 2.498], [6.162, 7.174, 7.644], [9.324, 0.147, 7.04], [1.327, 9.99, 7.159], [0.217, 2.448, 5.569], [3.094, 5.84, 4.437], [0.496, 2.451, 9.453], [3.382, 2.537, 10.196], [2.991, 7.973, 9.171], [5.775, 6.804, 4.558], [0.684, 6.168, 9.876], [1.79, 8.357, 1.078], [7.455, 9.657, 9.538]]}}, "structure_relaxed_by_dft": {"cubic_cell_side_angstrom": 10.95, "positions_angstrom": {"Al": [[5.404, 0.404, 10.353], [4.237, 0.741, 2.227], [1.156, 0.854, 0.887], [0.092, 9.867, 9.979], [7.877, 2.303, 10.515], [8.474, 2.015, 4.601]], "O": [[3.365, 8.212, 0.006], [3.837, 10.887, 3.901], [2.509, 9.783, 8.468], [6.016, 5.947, 6.211], [2.479, 10.307, 5.749], [4.746, 1.459, 9.09], [0.927, 8.153, 9.828], [6.345, 10.7, 4.805], [8.655, 4.482, 6.601], [10.084, 2.713, 4.412], [7.537, 8.952, 0.814], [6.311, 3.21, 7.021], [10.83, 3.205, 7.642], [7.42, 5.85, 4.096], [2.785, 4.704, 2.818], [4.615, 1.009, 6.406], [2.89, 6.095, 6.226], [0.251, 4.339, 9.932], [4.105, 3.774, 0.598], [6.19, 4.619, 1.898], [6.686, 8.206, 5.803], [4.146, 1.094, 0.431], [1.429, 6.298, 0.905], [10.044, 6.315, 2.747], [8.42, 0.615, 3.516], [4.82, 5.191, 4.065], [0.803, 8.4, 6.547], [10.825, 0.896, 2.135], [2.418, 0.768, 2.203], [5.525, 10.491, 1.867], [1.358, 10.129, 0.324], [8.546, 1.458, 6.24], [4.321, 3.915, 9.053], [9.877, 6.635, 10.65], [8.112, 10.745, 8.4], [1.38, 6.434, 3.68], [2.421, 6.272, 9.232], [10.809, 8.425, 1.703], [4.779, 2.285, 2.883], [10.667, 10.011, 8.244], [8.648, 2.28, 1.182], [4.085, 7.546, 4.4], [6.346, 8.32, 3.289], [9.86, 6.89, 5.381], [6.456, 5.713, 8.717], [9.42, 9.301, 10.506], [1.735, 2.426, 0.221], [4.563, 7.784, 8.205], [6.796, 3.645, 10.334], [10.949, 0.844, 10.26], [3.584, 3.504, 6.519], [9.011, 9.673, 5.874], [8.846, 8.67, 3.349], [5.678, 9.62, 10.248], [1.206, 4.16, 5.597], [7.309, 3.286, 4.356], [0.238, 0.736, 6.541], [7.112, 0.743, 10.55], [2.411, 8.926, 2.588], [1.751, 1.746, 4.595], [7.778, 6.535, 1.381], [9.118, 2.577, 9.287], [2.184, 2.311, 8.759], [10.92, 6.129, 7.956], [7.391, 8.216, 8.66]], "Te": [[9.033, 0.513, 1.746], [0.928, 5.15, 2.338], [10.564, 7.927, 3.744], [1.809, 10.936, 3.894], [5.489, 4.953, 10.184], [4.608, 10.3, 5.602], [2.192, 4.613, 7.159], [7.949, 5.01, 2.479], [10.095, 7.67, 7.089], [9.427, 4.29, 8.392], [5.743, 8.716, 1.364]], "Ti": [[7.034, 4.377, 5.807], [7.588, 9.371, 4.655], [9.208, 7.765, 0.875], [4.767, 2.491, 7.494], [4.56, 3.945, 2.475], [6.162, 7.241, 7.699], [9.31, 0.109, 7.073], [1.311, 10.11, 7.204], [0.367, 2.461, 5.62], [3.165, 6.024, 4.41], [0.565, 2.473, 9.537], [3.452, 2.51, 10.3], [2.968, 8.057, 9.24], [5.857, 6.922, 4.526], [0.682, 6.239, 9.921], [1.782, 8.459, 1.084], [7.628, 9.659, 9.758]]}}, "run_times": ["melt and quench on the learned potential PET-MAD-S 1.6, 6 runs (96 to 101 atoms): 4,195 to 7,969 s each on 4 vCPUs (AMD EPYC, Intel Xeon).", "r²SCAN+rVV10 relaxation in VASP, 6 runs (96 to 101 atoms): 754 to 5,661 s each on 16 vCPUs (AMD EPYC, Intel Xeon).", "r²SCAN response to a field in VASP, 4 runs (96 to 101 atoms): 793 to 1,980 s each on 16 vCPUs (AMD EPYC, Intel Xeon).", "r²SCAN+rVV10 force constants in VASP, 4 runs (96 to 101 atoms): 547 to 1,078 s each on 16 vCPUs (AMD EPYC, Intel Xeon).", "r²SCAN+rVV10 elastic constants in VASP, 6 runs (96 to 101 atoms): 702 to 1,360 s each on 16 vCPUs (AMD EPYC, Intel Xeon).", "HSE06 levels in VASP, 4 runs (96 to 101 atoms): 218 to 634 s each on 16 vCPUs (AMD EPYC, Intel Xeon).", "r²SCAN optical spectrum in VASP, 4 runs (96 to 101 atoms): 482 to 919 s each on 16 vCPUs (AMD EPYC, Intel Xeon)."]}